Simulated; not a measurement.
{"formula": "Ac3ZnGe", "space_group": "C2/m", "property": "magnetic moments under pressure", "method": {"name": "r²SCAN, from cells of slightly less and more volume with the shape and atoms relaxed, at 0 K", "program": "dft", "known_error": "In our tests of r²SCAN on three strongly magnetic metals, the net moment's fall with pressure was within 12% of the measured one in two of them, but three times too small in YFe₂, and in 29 crystals whose d ln m/d ln V was 1 or more, another meta-GGA found no magnetic order in half, and typically differed by a factor of two in the rest."}, "notes": ["The values leave out spin–orbit coupling.", "The remaining notes are on the crystal's structure and ground state.", "r²SCAN can give a metal moments that are too large, or that the real one lacks, and can choose the wrong order."], "caution": "Some of these results are doubtful; see the notes after them.", "structure": {"cell": {"a": 16.89, "b": 4.393, "c": 9.183, "beta": 91.42}, "sites": [["Ac", "4i", 0.0453, 0, 0.1731], ["Ac", "4i", 0.2424, 0, 0.8225], ["Ac", "4i", 0.3979, 0, 0.4251], ["Zn", "4i", 0.2135, 0, 0.4366], ["Ge", "4i", 0.3894, 0, 0.0674]], "relaxed_in": "r²SCAN", "starting_structure": "a calculated one from the Alexandria database"}, "values": {"log_moment_slope_with_log_volume": 1.72, "hydrostatic_bulk_modulus_GPa": 37.5}, "ground_state": {"method": "r²SCAN", "program": "dft", "energy_above_hull_meV_per_atom": 81, "magnetic_order": "ferromagnetic"}, "notes_on_the_results": {"notes": ["With 2% less and more volume (steps of 0.02 in ln V), and the shape and atoms relaxed, in the same magnetic order, the pressure changes by +0.78 and −0.72 GPa, which is a bulk modulus of 37.5 GPa. Each 1% of volume changes a by 0.32%, b by 0.38% and c by 0.30%, and the angles too.", "The integral of the spin density's size, which is 0.23 μB per atom, changes by −3.68% when squeezed and by +3.20% when stretched, so d ln m/d ln V is 1.72. The net moment changes by +0.021 and −0.010 μB per formula unit.", "Its elastic constants didn't settle whether the structure is mechanically stable, and these results are for it with its symmetry kept.", "The remaining notes are on the crystal's structure and ground state.", "The crystal's relaxation began in space group P-1 with 10 atoms in the primitive cell, and ended within 0.03 Å of the higher symmetry of space group C2/m."]}, "run_times": {"this_property": ["r²SCAN relaxation in a fixed cell, with its SCF unconverged, 4 runs (10 atoms, 264 k-points, spin-polarised): 8.2 to 13 min each on 16 vCPUs, summing to 41 min.", "r²SCAN relaxation in a fixed cell, 6 runs (10 atoms, 264 k-points, spin-polarised): from 7.9 min (2 steps) to 41 min (6 steps) on 32 vCPUs, summing to 2.2 h.", "r²SCAN relaxation in a fixed cell, 14 runs (10 atoms, 264 k-points, spin-polarised): from 4.7 min (6 steps) to 32 min (7 steps) on 16 vCPUs, summing to 4.1 h.", "Together these used 146 vCPU-hours."]}}